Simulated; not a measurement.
{"formula": "Ca2RhSb2", "space_group": "C2/m", "property": "optical response and colour of a metal", "method": {"name": "r²SCAN+rVV10", "program": "dft", "known_error": "In our tests on 21 metals, its reflectance near 633 nm missed the measured one by 4 percentage points in the median, but by 19 to 28 in copper, TiN and AuAl₂, and in an earlier test by 38 in VN."}, "notes": ["The spectrum is that of independent particles, without local fields or spin–orbit coupling. The free electrons' damping isn't calculated, but taken as 0.1 eV. The transitions between bands are smeared by 0.1 eV, and their lifetimes, which would smooth peaks and dips, are left out.", "A reflectance is a flat surface's at normal incidence, and the colour is that of its mirror reflection in daylight. They and ε are means over polarisations. The film is free-standing and has that mean ε, and the sunlight is AM1.5G. The sphere is far smaller than the wavelength, and a value for a range is a mean over photon energy. The dip is the lowest clear local minimum from 390 to 750 nm, and its place is only rough.", "The lowest plasmon is taken as the first energy at which ε₁ rises through zero with an ε₂ under 2, or under 5 if that zero is sharp. The strongest peak of energy loss can lie far higher. Over 8 eV ε₁ often grazes zero, so the plasmon can be many eV wide, and another zero could have counted. Its energy hasn't been tested against measurement."], "structure": {"cell": {"a": 10.99, "b": 4.599, "c": 10.975, "beta": 117.06}, "sites": [["Ca", "4i", 0.0061, 0, 0.3369], ["Ca", "4i", 0.1834, 0, 0.1154], ["Rh", "4i", 0.2774, 0, 0.6505], ["Sb", "4i", 0.3431, 0, 0.4389], ["Sb", "4i", 0.4824, 0, 0.1274]], "relaxed_in": "r²SCAN+rVV10", "starting_structure": "a calculated one from the Alexandria database"}, "values": {"unscreened_plasma_energy_of_free_electrons_eV": 2.68, "least_unscreened_plasma_energy_over_polarisations_eV": 2.2, "polarisation_of_plasmon_and_onset": "in the direction in which the crystal conducts best", "lowest_plasmon_eV": 13.94, "interband_onset_eV": null, "reflectance_percent": {"450 nm": 37, "550 nm": 40, "633 nm": 38, "650 nm": 38}, "permittivity_at_633_nm": {"ε1": 4.6, "ε2": 11}, "dip_in_reflectance": {"wavelength_nm": 660, "reflectance_percent": 38}, "interband_ε2": {"0.5 eV": 26, "0.75 eV": 22, "1 eV": 19, "1.25 eV": 17, "1.5 eV": 14, "2 eV": 11, "3 eV": 8.7, "5 eV": 7.0}, "colour_CIELAB": {"L*": 69, "a*": -4, "b*": 2, "C*": 5}, "sunlight_absorbed_by_an_opaque_piece_percent": 56, "daylight_through_a_10_nm_film_percent": 37, "width_of_hyperbolic_range_eV": 0.0, "absorption_of_a_small_sphere_in_water_um2_per_um3": {"400 to 700 nm": 18, "700 to 1350 nm": 8.5}, "mean_interband_ε2_from_800_to_2500_nm": 19}, "ground_state": {"method": "r²SCAN+rVV10", "program": "dft", "energy_above_hull_meV_per_atom": 69, "magnetic_order": "none"}, "notes_on_the_results": {"notes": ["The free electrons' plasma energy is 2.68 eV (3.3 along b, 2.4 at 46° from c and 2.2 at 19° from a). The plasmon is given for light polarised in the direction in which the crystal conducts best. That polarisation's ε₁ first rises through zero at 1.15 eV, but with an ε₂ of 8.5 that is too damped to count as a plasmon. The lowest zero that is sharp, or has little loss, is the plasmon at 13.94 eV.", "For light polarised in the direction in which the crystal conducts best, the ε₂ of the transitions between bands is already over 1 at 0.3 eV, the lowest energy that is looked at, so no onset is given. A clear window, in which it stays under 1 just above the plasmon, is looked for only where the plasmon lies under 5 eV.", "At 633 nm, depending on the polarisation, the reflectance runs from 32 to 42%, a contrast of 10 points.", "The absorption of a small sphere of it in water has no strong, clear peak between 0.5 and 5 eV, but rises to 63 μm² per μm³ by 5 eV. The sphere's plasmon needs ε₁ near −3.5 and a small ε₂.", "From 3.95 eV to 6.13 eV, ε₁ is negative for one polarisation and positive for another, and that is the widest of several such stretches. But to count as hyperbolic it has to be larger in size than ε₂ in both, and no such range is 0.05 eV wide. Within that stretch it comes nearest at 5.79 eV, where ε is −1.0 + 6.2i nearly perpendicular to the bc plane and 1.3 + 7.5i along b."]}, "run_times": {"this_property": ["r²SCAN+rVV10 single point with independent-particle optics (10 atoms, 288 k-points, 144-point k-mesh for the optics, 167 bands, k·p interpolation between the k-points): 40 s on 16 vCPUs (AMD EPYC)."]}}